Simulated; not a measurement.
{"formula": "Rb4Pa3PuS12", "space_group": "Im-3m", "property": "band gap", "method": {"name": "HSE06, without phonons or spin–orbit coupling", "program": "dft", "known_error": "In our tests HSE06 left no gap in two magnets that are measured to have one of about 1 eV or more."}, "notes": ["The calculation keeps the crystal's symmetry, so it could miss a gap that needs orbitals or charges to order, or atoms to pair.", "The remaining notes are on the crystal's structure and ground state.", "Few compounds of Pa have been made, so a missing competing phase is likelier than usual.", "A partly filled 5f shell has several states in r²SCAN, and a calculation can end in one that is up to 0.1 eV per atom above the lowest, with another gap and another ranking of the magnetic orders.", "r²SCAN puts the filled 5f levels of plutonium too high and the empty ones too low, so the real gap may be much wider than r²SCAN's.", "r²SCAN+rVV10 can choose the wrong magnetic order, or give one to a crystal that really has none."], "caution": "Some of these results are doubtful; see the notes after them.", "values": {"band_gap_eV": 0.0}, "structure": {"cell": {"a": 10.433}, "sites": [["Rb", "8c", 0.25, 0.25, 0.25], ["Pa", "6b", 0, 0.5, 0.5], ["Pu", "2a", 0, 0, 0], ["S", "12d", 0.25, 0, 0.5], ["S", "12e", 0.2491, 0, 0]], "relaxed_in": "r²SCAN+rVV10", "starting_structure": "a calculated one from the Alexandria database"}, "ground_state": {"method": "r²SCAN+rVV10", "program": "dft", "energy_above_hull_meV_per_atom": 56, "band_gap_eV": 0.21, "band_gap_with_spin_orbit_eV": 0.18, "magnetic_order": "antiferromagnetic"}, "notes_on_the_results": {"notes": ["HSE06 closes the semilocal gap, though in our runs on magnetic salts it nearly always widened so narrow a gap, so its electrons may have settled in another state.", "The valence and conduction bands overlap, by at least 0.49 eV.", "The remaining notes are on the crystal's structure and ground state.", "The ground state's moments on plutonium are the spins alone, without the orbital moments that spin–orbit coupling brings. The real moments on plutonium, and their order, may be quite different, or they may vanish.", "The ground state's band edges weren't searched for again with spin–orbit coupling, so its gap with that may be too wide."]}, "run_times": {"this_property": ["HSE06 single point with band energies, with its SCF unconverged (40 atoms, 4 k-points, bands at 3 k-points, spin-polarised): 6.0 min on 32 vCPUs (Intel Xeon).", "HSE06 single point with band energies, 4 runs (40 atoms, 4 k-points, bands at 3 k-points, spin-polarised): 13 to 74 min each on 32 vCPUs (Intel Xeon), summing to 2.0 h.", "PBEsol+U single point, 3 runs (40 atoms, 3 k-points, spin-polarised): 1.9 to 2.1 min each on 4 vCPUs (Intel Xeon), summing to 5.9 min.", "PBEsol+U search for the lowest filling of the orbitals (40 atoms, 3 k-points, spin-polarised, light settings): 7.2 min on 16 vCPUs (Intel Xeon).", "Together these used 71 vCPU-hours."]}}